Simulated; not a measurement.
{"formula": "TiPdPtAu", "space_group": "I-4m2", "property": "phonon-limited electrical resistivity", "method": {"name": "Harmonic phonons and their coupling to the electrons by linear response in r²SCAN, without spin–orbit coupling, and then the Boltzmann equation, whose result our own script scales to the converged plasma energy", "program": "dft", "known_error": "In our tests it gave 0.35 to 1.6 times the measured resistivities of 37 compounds, and typically 0.85 times."}, "notes": ["Pd and Pt are ordered here on sites with like surroundings, over which a real sample may mix them at random. The resistivity is the ordered model's. Scattering by disorder is left out, and can far outweigh the phonons', so the disordered alloy's may be many times higher.", "The mesh of phonons stands for a supercell 11 Å wide. The electrons' smearing of 0.4 eV, with which the phonons were calculated, can hide a weak charge-density wave. For the sums over the Fermi surface, the phonons and their coupling were interpolated onto a much denser mesh.", "The resistivity that is given without an axis is the inverse of the conductivity's mean over directions, the mean free path is a mean too, and the plasma energy a root mean square.", "Spin–orbit coupling is left out, which may matter with Pt and Au.", "In our tests on 20 superconductors, λ in r²SCAN was typically 1.5 times the value inferred from experiment."], "caution": "Some of these results are doubtful; see the notes after them.", "structure": {"cell": {"a": 3.976, "c": 7.84}, "sites": [["Ti", "2a", 0, 0, 0], ["Pd", "2c", 0, 0.5, 0.25], ["Pt", "2d", 0, 0.5, 0.75], ["Au", "2b", 0, 0, 0.5]], "relaxed_in": "r²SCAN", "starting_structure": "a calculated one from the Alexandria database"}, "values": {"resistivity_300K_microohm_cm": 11, "resistivity_by_axis_300K_microohm_cm": {"a": 13, "c": 7.4}, "resistivity_rise_300K_percent_per_K": 0.36, "resistivity_77K_microohm_cm": 1.6, "resistivity_of_8nm_wire_along_best_of_three_axes_300K_microohm_cm": 18, "current_weighted_mean_free_path_300K_nm": 15, "drude_lifetime_300K_fs": 26, "electronic_thermal_conductivity_by_wiedemann_franz_300K_W_per_m_K": 70, "plasma_energy_eV": 4.2, "plasma_energy_by_axis_eV": {"a": 3.8, "c": 4.9}, "root_mean_square_fermi_speed_1e6_m_per_s": 0.54, "states_of_both_spins_at_fermi_level_per_eV_per_atom": 0.37, "electron_phonon_coupling_lambda": 0.16, "transport_electron_phonon_coupling": 0.17, "phonon_energy_below_which_half_of_the_transport_coupling_lies_meV": 18, "phonon_energy_below_which_half_of_the_resistivity_at_77K_lies_meV": 14}, "ground_state": {"method": "r²SCAN", "program": "dft", "energy_above_hull_meV_per_atom": 6, "magnetic_order": "none"}, "notes_on_the_results": {"notes": ["In μΩ cm, the resistivity is 1207 times the transport coupling, λ_tr, over the square of the plasma energy in eV, times 0.95 for how fully 300 K excites the phonons, and times 0.95 for the rest: the current favours the states that scatter least, and the bands change within kT of the Fermi level. The rise with temperature and the value at 77 K are by Ziman's formula, which at 77 K lay 10 to 80% above the full Boltzmann equation in our tests.", "The wire is a square one along c, the best of three directions at right angles, whose walls scatter every electron diffusely. Wires in other directions may differ: in our two tests on cubic metals, they gave up to 7% more in NiAl, and about twice as much in ReO₃.", "The mean free path isn't scaled to the converged plasma energy, and its convergence with the mesh for the Fermi surface wasn't checked. With an eighth of the points on the mesh for the Fermi surface, the resistivity comes out within 1%, and the wire's differs by under 1%. The full mesh's density of states is within 3% of the converged one. The phonons' own mesh wasn't refined. At q = (0.5, 0, 0.5) in the reciprocal axes of the cell that is given, where a distortion would double the primitive cell, the phonons are merely interpolated, so an instability there could be missed."]}, "run_times": {"this_property": ["r²SCAN single point (4 atoms, 128 k-points): 6 s on 4 vCPUs (Intel Xeon).", "r²SCAN relaxation (4 atoms, 600 k-points, 4 steps): 14 s on 4 vCPUs (Intel Xeon).", "r²SCAN relaxation (4 atoms, 3,456 k-points, 4 steps): 21 s on 16 vCPUs (Intel Xeon).", "r²SCAN DFPT electron–phonon coupling with its ground state, Boltzmann resistivity and Eliashberg equations (4 atoms, 432 k-points, 16-point q-mesh, 8,192-point fine k- and q-mesh): 1.8 h on 16 vCPUs (Intel Xeon).", "Together these used 30 vCPU-hours."]}}